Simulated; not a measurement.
{"formula": "Dy2Fe14Al3", "space_group": "R-3m", "property": "magnetic moments under pressure", "method": {"name": "r²SCAN, from cells of slightly less and more volume with the shape and atoms relaxed, at 0 K", "program": "our DFT code", "known_error": "In our tests of r²SCAN on three strongly magnetic metals, the net moment's fall with pressure was within 12% of the measured one in two of them, but three times too small in YFe₂, and in 29 crystals whose d ln m/d ln V was 1 or more, another meta-GGA found no magnetic order in half, and typically differed by a factor of two in the rest; none of those tests used our PAW files with 4f in the core."}, "notes": ["The remaining notes are on the crystal's structure and ground state.", "Dy is calculated as trivalent, with its 4f electrons held in the core, so their moment and levels are left out. Its PAW file is pslibrary's, regenerated with an added f projector that was set by agreement with VASP.", "r²SCAN puts the magnetic metals Cr, Fe and Co too low in energy beside many of their compounds, so one that has been made can seem unstable, most of all where that element is among its competing phases.", "r²SCAN can give a metal moments that are too large, or that the real one lacks, and can choose the wrong order."], "caution": "Some of these results are doubtful; see the notes after them.", "structure": {"cell": {"a": 8.519, "c": 12.78}, "sites": [["Dy", "6c", 0, 0, 0.3484], ["Fe", "6c", 0, 0, 0.0937], ["Fe", "18f", 0.2947, 0, 0], ["Fe", "18h", 0.1658, 0.8342, 0.4938], ["Al", "9d", 0.5, 0, 0.5]], "relaxed_in": "r²SCAN", "starting_structure": "a calculated one from the Materials Project"}, "values": {"log_moment_slope_with_log_volume": 0.73, "hydrostatic_bulk_modulus_GPa": 110}, "ground_state": {"method": "r²SCAN", "program": "our DFT code", "energy_above_hull_meV_per_atom": 86, "magnetic_order_without_4f_moments": "ferromagnetic"}, "notes_on_the_results": {"notes": ["With 2% less and more volume (steps of 0.02 in ln V), and the shape and atoms relaxed, in the same magnetic order, the pressure changes by +2.30 and −2.09 GPa, which is a bulk modulus of 110 GPa. Each 1% of volume changes a by 0.33% and c by 0.34%.", "The integral of the spin density's size, which is 2.20 μB per atom, changes by −1.46% when squeezed and by +1.47% when stretched, so d ln m/d ln V is 0.73. The net moment changes by −0.555 and +0.558 μB per formula unit.", "Its elastic constants didn't settle whether the structure is mechanically stable, and these results are for it with its symmetry kept."]}, "run_times": {"this_property": ["Our DFT code, r²SCAN relaxation in a fixed cell, 7 runs (19 atoms, 400 k-points, spin-polarised): from 26 s (2 steps) to 2.1 min (5 steps) on 16 vCPUs, summing to 8.3 min."]}}